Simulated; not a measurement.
{"formula": "HgBrCl", "space_group": "P2_1/m", "property": "electric field gradients and quadrupole couplings", "method": {"name": "r²SCAN+rVV10", "program": "dft", "known_error": "These runs use's own PAW data, which differ from the ground state's."}, "notes": ["The gradients are for atoms at rest. Vzz is the tensor's principal value of largest size. A coupling is the size of eQVzz/h, for the isotope's tabulated quadrupole moment Q (Stone, IAEA, INDC(NDS)-0833, 2021).", "Spin–orbit coupling is left out, which can move the gradients at and beside Hg. In our tests it moved some heavy elements' by next to nothing, and Bi's in Bi₂Se₃ by over half.", "We haven't compared a gradient at Hg with measurement, so the known error doesn't cover it.", "The remaining notes are on the crystal's structure and ground state.", "In a crystal of molecules, the gap in r²SCAN+rVV10 was typically 35 to 45% narrower than by G₀W₀ in our tests."], "structure": {"cell": {"a": 6.159, "b": 4.412, "c": 6.662, "beta": 99.36}, "sites": [["Hg", "2e", 0.0066, 0.25, 0.2492], ["Br", "2e", 0.2697, 0.25, 0.5745], ["Cl", "2e", 0.7554, 0.25, 0.9369]], "relaxed_in": "r²SCAN+rVV10", "starting_structure": "a calculated one from the Open Quantum Materials Database"}, "values": {"sites": {"Hg": {"Vzz_1e21_V_per_m2": -45.5, "asymmetry": 0.02, "Vzz_axis": "along its bonds to Br and Cl", "isotope": "201Hg", "quadrupole_coupling_size_MHz": 425, "highest_NQR_line_MHz": 213}, "Br": {"Vzz_1e21_V_per_m2": 41.3, "asymmetry": 0.01, "isotope": "79Br", "quadrupole_coupling_size_MHz": 308, "highest_NQR_line_MHz": 154}, "Cl": {"Vzz_1e21_V_per_m2": 17.8, "asymmetry": 0.06, "isotope": "35Cl", "quadrupole_coupling_size_MHz": 35.2, "highest_NQR_line_MHz": 17.6}}}, "ground_state": {"method": "r²SCAN+rVV10", "program": "dft", "energy_above_hull_meV_per_atom": 6, "magnetic_order": "none"}, "run_times": {"this_property": ["r²SCAN+rVV10 single point with electric field gradients (6 atoms, 210 k-points): 20 s on 4 vCPUs (Intel Xeon)."]}}